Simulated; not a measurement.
{"formula": "Ca2Ru2As2N", "space_group": "C2/m", "property": "optical response and colour of a metal", "method": {"name": "r²SCAN", "program": "dft", "known_error": "In our tests on 21 metals, its reflectance near 633 nm missed the measured one by 4 percentage points in the median, but by 19 to 28 in copper, TiN and AuAl₂, and in an earlier test by 38 in VN."}, "notes": ["The spectrum is that of independent particles, without local fields or spin–orbit coupling. The free electrons' damping isn't calculated, but taken as 0.1 eV. The transitions between bands are smeared by 0.1 eV, and their lifetimes, which would smooth peaks and dips, are left out.", "A reflectance is a flat surface's at normal incidence, and the colour is that of its mirror reflection in daylight. They and ε are means over polarisations. The film is free-standing and has that mean ε, and the sunlight is AM1.5G. The sphere is far smaller than the wavelength, and a value for a range is a mean over photon energy. The dip is the lowest clear local minimum from 390 to 750 nm, and its place is only rough.", "The lowest plasmon is taken as the first energy at which ε₁ rises through zero with an ε₂ under 2, or under 5 if that zero is sharp. The strongest peak of energy loss can lie far higher. Over 8 eV ε₁ often grazes zero, so the plasmon can be many eV wide, and another zero could have counted. Its energy hasn't been tested against measurement."], "values": {"unscreened_plasma_energy_of_free_electrons_eV": 2.94, "least_unscreened_plasma_energy_over_polarisations_eV": 1.51, "polarisation_of_plasmon_and_onset": "in the direction in which the crystal conducts best", "lowest_plasmon_eV": 17.45, "interband_onset_eV": null, "reflectance_percent": {"450 nm": 40, "550 nm": 48, "633 nm": 48, "650 nm": 49}, "permittivity_at_633_nm": {"ε1": -0.46, "ε2": 14}, "dip_in_reflectance": {"wavelength_nm": 450, "reflectance_percent": 40}, "interband_ε2": {"0.5 eV": 33, "0.75 eV": 24, "1 eV": 20, "1.25 eV": 19, "1.5 eV": 21, "2 eV": 14, "3 eV": 11, "5 eV": 6.9}, "plasmonic_quality_−ε1/ε2_at_633_nm": 0.03, "colour_CIELAB": {"L*": 75, "a*": -3, "b*": 6, "C*": 7}, "sunlight_absorbed_by_an_opaque_piece_percent": 51, "daylight_through_a_10_nm_film_percent": 33, "width_of_hyperbolic_range_eV": 0.0, "absorption_of_a_small_sphere_in_water_um2_per_um3": {"400 to 700 nm": 16, "700 to 1350 nm": 5.8}, "mean_interband_ε2_from_800_to_2500_nm": 22}, "structure": {"cell": {"a": 11.348, "b": 3.902, "c": 6.882, "beta": 124.04}, "sites": [["Ca", "4i", 0.4409, 0, 0.7058], ["Ru", "4i", 0.1848, 0, 0.069], ["As", "4i", 0.1763, 0, 0.7064], ["N", "2a", 0, 0, 0]], "relaxed_in": "r²SCAN", "starting_structure": "a calculated one from the Alexandria database"}, "ground_state": {"method": "r²SCAN", "program": "dft", "energy_above_hull_meV_per_atom": 11, "magnetic_order": "none"}, "notes_on_the_results": {"notes": ["The free electrons' plasma energy is 2.94 eV (3.6 at 23° from a, 3.3 along b and 1.5 at 11° from c). The plasmon is given for light polarised in the direction in which the crystal conducts best. That polarisation's ε₁ first rises through zero at 0.87 eV, but with an ε₂ of 34 that is too damped to count as a plasmon. The lowest zero that is sharp, or has little loss, is the plasmon at 17.45 eV.", "For light polarised in the direction in which the crystal conducts best, the ε₂ of the transitions between bands is already over 1 at 0.3 eV, the lowest energy that is looked at, so no onset is given. A clear window, in which it stays under 1 just above the plasmon, is looked for only where the plasmon lies under 5 eV.", "At 633 nm, by axis, ε is −9.8 + 22i at 11° from a, −0.57 + 14i along b and 8.9 + 7.0i at 23° from c. Depending on the polarisation, the reflectance runs from 32 to 65%, a contrast of 33 points.", "The absorption of a small sphere of it in water has no strong, clear peak between 0.5 and 5 eV, but rises to 59 μm² per μm³ by 5 eV. The sphere's plasmon needs ε₁ near −3.5 and a small ε₂.", "From 1.45 eV to 8 eV, the highest that is looked at, ε₁ is negative for one polarisation and positive for another, and that is the widest of several such stretches. But to count as hyperbolic it has to be larger in size than ε₂ in both, and no such range is 0.05 eV wide. Within that stretch it comes nearest at 3.75 eV, where ε is −5.4 + 6.9i at 5° from a and 6.8 + 8.8i nearly perpendicular to the ab plane."]}, "run_times": {"this_property": ["r²SCAN single point with independent-particle optics (7 atoms, 540 k-points, 102 bands, k·p interpolation between the k-points): 2.2 min on 4 vCPUs (AMD EPYC)."]}}